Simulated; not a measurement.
{"formula": "Na2InPuBr8", "space_group": "P2/m", "property": "magnetic ground state among collinear orders", "method": {"name": "r²SCAN+rVV10", "program": "dft", "known_error": "On compounds of Ce, Yb and the actinides in our tests, it told rightly whether a magnet has a net moment or is an antiferromagnet in 29 of 41, and gave moments to 30 of 43 that have no magnetic order."}, "notes": ["The moments are spins alone, and a site's is that within a sphere whose radius is about 0.4 of its atom's shortest bond.", "The values with spin–orbit coupling rest on a further run, with no atom moved and the spins started along c. All the others leave it out. A small change in an actinide's spin doesn't show that the coupling matters little.", "A partly filled 5f shell has several states in r²SCAN, and a calculation can end in one that is up to 0.1 eV per atom above the lowest, with another gap and another ranking of the magnetic orders.", "The moments on plutonium are the spins alone, without the orbital moment, which opposes the spin and is usually as large or larger. The real moments on plutonium, and their order, may be quite different, or they may vanish. With five 5f electrons plutonium's real moment is about 1 μB at most, and with six it is zero, so a larger spin here doesn't mean a larger real moment.", "r²SCAN puts the filled 5f levels of plutonium too high and the empty ones too low, so the real gap may be much wider than r²SCAN's, as it was by 1.5 to 2 eV in our tests of three dioxides.", "With spin–orbit coupling a gap in r²SCAN+rVV10 is usually too narrow, so it needn't be nearer the real one than the gap without."], "caution": "Some of these results are doubtful; see the notes after them.", "values": {"magnetic_order": "antiferromagnetic", "kind_of_order_is_decided_in_this_method": false, "net_moment_μB_per_formula_unit": 0.0, "site_moments_μB": {"Pu": [4.78, -4.78]}, "with_spin_orbit": {"sizes_of_spin_moments_μB": {"Pu": 4.61}}, "without_it_on_the_same_k_points": {"sizes_of_spin_moments_μB": {"Pu": 4.78}}, "list_of_orders": [{"order": "the ground state's order (spins opposed in all of the Pu–Pu pairs at 6.49 Å, none at 6.79 Å and none at 8.49 Å)", "energy_meV_per_magnetic_atom": -0.5}, {"order": "spins opposed in all of the Pu–Pu pairs at 6.49 Å, none at 6.79 Å and all at 8.49 Å", "energy_meV_per_magnetic_atom": -0.5}, {"order": "spins opposed in none of the Pu–Pu pairs at 6.49 Å, all at 6.79 Å and all at 8.49 Å", "energy_meV_per_magnetic_atom": -0.3}, {"order": "spins opposed in none of the Pu–Pu pairs at 6.49 Å, all at 6.79 Å and none at 8.49 Å", "energy_meV_per_magnetic_atom": -0.3}, {"order": "parallel spins", "energy_meV_per_magnetic_atom": 0}]}, "structure": {"cell": {"a": 6.493, "b": 8.485, "c": 6.792, "beta": 92.92}, "sites": [["Na", "2i", 0, 0.2434, 0], ["In", "1g", 0.5, 0, 0.5], ["Pu", "1h", 0.5, 0.5, 0.5], ["Br", "2m", 0.2642, 0, 0.1753], ["Br", "2n", 0.2434, 0.5, 0.1553], ["Br", "4o", 0.2646, 0.2354, 0.6496]], "relaxed_in": "r²SCAN+rVV10", "starting_structure": "a calculated one from the Alexandria database"}, "ground_state": {"method": "r²SCAN+rVV10", "program": "dft", "energy_above_hull_meV_per_atom": 48}, "notes_on_the_results": {"notes": ["By their coarse meshes of k-points, the list's energies can be several meV off.", "The lowest orders that were compared lie within 1 meV per magnetic atom of each other, so in this method the crystal would order only below about 10 K, if at all, unless other pairs of spins couple more strongly.", "The magnetic order is undecided, since the lowest states are too close to rank with confidence. One of them has a net moment of 5.0 μB per formula unit, and the values are for another. Spins are opposed in all of the Pu–Pu pairs at 6.49 Å and in none at 6.79 Å. The spins form alternating (100) layers, 6.5 Å apart. With its spins parallel, the net moment is 5.00 μB per formula unit, which counts the spin outside the spheres too.", "This is the lowest state found from eight collinear starts. The list's distances and energies, per Pu, are from rougher runs with fewer k-points, on the structure relaxed from parallel spins. With the full k-points, and relaxed only where that promised a gain, this state lies 0.4 meV per Pu below parallel spins. Relaxing this order promised next to no gain, so its structure is the one to which the parallel start relaxed. The list leaves out further states, from 0.0 up."]}}